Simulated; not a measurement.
{"formula": "MgMnGa4Se8", "space_group": "P-4", "property": "orbital make-up of the electronic states", "method": {"name": "r²SCAN+rVV10, with Löwdin's projections of the states", "program": "our DFT code", "known_error": "In our tests on 61 crystals, our DFT code and VASP agreed within 0.05 eV on a centre and 1 point on a share nine times in ten, but another choice of orbitals often changes a share by 10 to 60% of itself, and typically moves a centre by 0.1 eV, or by 0.3 for an early metal's d and 0.7 for a metal's p."}, "notes": ["Our DFT code projects the states on free atoms' orbitals, made orthogonal by Löwdin's method, and our own script averages over energy, so counts and shares are approximate.", "A shell's centre is the mean energy of the middle 80% of its filled states, over all its element's atoms, and its marks are the means around their 10% and 90% points. Its count includes its share of the bonds, so a formally empty shell has one too.", "Energies are from the valence-band top, and states are counted down to −12 eV, or −17 for Ga 4s, Ga 4p and Se 4p. A shell may have gaps between its marks, so its centre is a mean and needn't be a level. Weight in a distant band can pull a mark far out, and the centre too.", "The shares of the highest filled and the lowest empty state are means over any states that are degenerate with them. Those within 0.3 eV can differ, since a flatter band nearby can outweigh that state.", "The rest of the states lies in shells that aren't named, such as most elements' outer s, or in no orbital, as between the atoms. Most metals' empty p shells aren't projected on, so their neighbours' counts and shares take in part of that weight.", "These states are calculated without spin–orbit coupling, which would split Se 4p.", "The remaining notes are on the crystal's structure and ground state.", "Without a U, the gap in r²SCAN+rVV10 of a compound with moments on an open d shell can be several times too narrow.", "r²SCAN+rVV10 can choose the wrong magnetic order, or give one to a crystal that really has none."], "structure": {"cell": {"a": 5.685, "c": 10.767}, "sites": [["Mg", "1a", 0, 0, 0], ["Mn", "1d", 0.5, 0.5, 0.5], ["Ga", "1b", 0, 0, 0.5], ["Ga", "1c", 0.5, 0.5, 0], ["Ga", "2g", 0, 0.5, 0.2508], ["Se", "4h", 0.2327, 0.2484, 0.634], ["Se", "4h", 0.2537, 0.73, 0.8636]], "relaxed_in": "r²SCAN+rVV10", "starting_structure": "a calculated one, made by putting other elements into a structure from the Materials Project or the Crystallography Open Database and relaxing it with the learned potential PET-OMat"}, "values": {"filled_shells": {"Mn 3d": {"electrons_per_atom": 5.3, "centre_eV": -2.51, "lower_mark_eV": -3.6, "upper_mark_eV": -0.7}, "Ga 4s": {"electrons_per_atom": 1.0, "centre_eV": -7.07, "lower_mark_eV": -13.2, "upper_mark_eV": -4.4}, "Ga 4p": {"electrons_per_atom": 1.7, "centre_eV": null, "lower_mark_eV": null, "upper_mark_eV": -1.5}, "Se 4p": {"electrons_per_atom": 4.6, "centre_eV": -2.25, "lower_mark_eV": -5.1, "upper_mark_eV": -0.6}}, "shares_within_0.3_eV_of_the_valence_band_top_percent": {"Se 4p": 80, "Mn 3d": 13, "Ga 4p": 3, "the rest": 3}, "shares_within_0.3_eV_of_the_conduction_band_bottom_percent": {"Mn 3d": 54, "Ga 4s": 16, "Se 4p": 15, "Ga 4p": 4, "the rest": 11}, "shares_of_the_highest_filled_state_percent": {"Se 4p": 81, "Mn 3d": 13, "Ga 4p": 3, "the rest": 3}, "shares_of_the_lowest_empty_state_percent": {"Ga 4s": 28, "Se 4p": 19, "Mn 3d": 19, "the rest": 33}}, "ground_state": {"method": "r²SCAN+rVV10", "program": "our DFT code", "energy_above_hull_meV_per_atom": 0, "magnetic_order": "antiferromagnetic"}, "notes_on_the_results": {"notes": ["Part of Ga 4p lies far down, among the s bands, which pull its lower mark down to −12.6 eV, and can pull its centre too, which comes out at −5.44 eV, so neither is given as a value."]}, "run_times": {"this_property": ["Our DFT code, r²SCAN+rVV10 single point with density of states (28 atoms, 45 k-points, 360-point k-mesh for the density of states, spin-polarised): 8.5 min on 16 vCPUs (AMD EPYC)."]}}